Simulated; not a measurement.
{"formula": "V(SO4)2", "space_group": "P1", "property": "magnetic ground state among collinear orders", "method": {"name": "r²SCAN+U (U = 1 eV on V)", "program": "dft", "known_error": "On oxides and halides with a U in our tests, it told rightly whether a magnet has a net moment or is an antiferromagnet in 158 of 184, missed measured ordered moments by 0.3 μB on average, and gave an order to 10 of 11 that really have none. Its competing phases and elements may have used one too. Put on one zero, their energies agreed within 0.13 meV per atom in nine of ten, but about one magnetic run in fifty ended in another state."}, "notes": ["The moments are spins alone, and a site's is that within a sphere whose radius is about 0.4 of its atom's shortest bond.", "A label such as V1 counts that element's sites, in the structure's order.", "A U can give moments to a compound with one d electron that really has none, as it does the metal SrVO₃, and VO₂, whose ions really pair.", "With a U, an order of the d orbitals can distort a crystal far more than it really does."], "caution": "Some of these results are doubtful; see the notes after them.", "values": {"magnetic_order": "ferromagnetic", "kind_of_order_is_decided_in_this_method": false, "net_moment_μB_per_formula_unit": 1.0, "magnetisation_T": 0.081, "site_moments_μB": {"V1": 0.85, "V2": 0.81, "V3": 0.85, "O10": -0.04, "O15": -0.05, "O6": -0.03, "O3": -0.03}, "list_of_orders": [{"order": "parallel spins", "energy_meV_per_magnetic_atom": 0}, {"order": "spins opposed in none of the V1–V2 pairs at 4.60 Å, all of the V2–V3 pairs at 4.74 Å, none at 5.00 Å and none of the V1–V2 pairs at 5.37 Å", "energy_meV_per_magnetic_atom": 1.0}, {"order": "spins opposed in none of the V1–V2 pairs at 4.60 Å, none of the V2–V3 pairs at 4.74 Å, all at 5.00 Å and none of the V1–V2 pairs at 5.37 Å", "energy_meV_per_magnetic_atom": 1.1}, {"order": "spins opposed in all of the V1–V2 pairs at 4.60 Å, none of the V2–V3 pairs at 4.74 Å, none at 5.00 Å and none of the V1–V2 pairs at 5.37 Å", "energy_meV_per_magnetic_atom": 3.2}]}, "structure": {"cell": {"a": 8.161, "b": 8.216, "c": 8.699, "alpha": 117.21, "beta": 90.6, "gamma": 119.67}, "sites": [["V", "1a", 0, 0, 0], ["V", "1a", 0.1926, 0.4248, 0.6232], ["V", "1a", 0.4939, 0.9918, 0.4883], ["S", "1a", 0.1074, 0.4914, 0.3037], ["S", "1a", 0.3066, 0.2103, 0.8011], ["S", "1a", 0.3687, 0.1959, 0.3062], ["S", "1a", 0.5879, 0.9146, 0.8116], ["S", "1a", 0.8207, 0.9457, 0.3181], ["S", "1a", 0.8854, 0.5031, 0.818], ["O", "1a", 0.0828, 0.5624, 0.7806], ["O", "1a", 0.1383, 0.3233, 0.1671], ["O", "1a", 0.1564, 0.055, 0.8521], ["O", "1a", 0.1916, 0.0081, 0.1381], ["O", "1a", 0.1973, 0.2925, 0.7522], ["O", "1a", 0.2001, 0.5433, 0.4879], ["O", "1a", 0.2446, 0.7014, 0.3137], ["O", "1a", 0.2897, 0.2608, 0.4588], ["O", "1a", 0.322, 0.0609, 0.6314], ["O", "1a", 0.4491, 0.0789, 0.3386], ["O", "1a", 0.474, 0.6772, 0.7536], ["O", "1a", 0.4859, 0.3873, 0.9435], ["O", "1a", 0.5126, 0.37, 0.2885], ["O", "1a", 0.5255, 0.0385, 0.9382], ["O", "1a", 0.5589, 0.9151, 0.6351], ["O", "1a", 0.6109, 0.8628, 0.3151], ["O", "1a", 0.722, 0.3041, 0.6504], ["O", "1a", 0.8004, 0.0025, 0.8658], ["O", "1a", 0.8334, 0.9501, 0.1457], ["O", "1a", 0.8674, 0.6859, 0.8388], ["O", "1a", 0.8847, 0.484, 0.9718], ["O", "1a", 0.8868, 0.8229, 0.3344], ["O", "1a", 0.9074, 0.4221, 0.2791], ["O", "1a", 0.9323, 0.184, 0.469]], "relaxed_in": "r²SCAN+U (U = 1 eV on V)", "starting_structure": "a calculated one from the Materials Project"}, "ground_state": {"method": "r²SCAN+U", "program": "dft", "energy_above_hull_meV_per_atom": 18}, "notes_on_the_results": {"notes": ["By their coarse meshes of k-points, the list's energies can be several meV off.", "The crystal's relaxation began in space group R3 with 33 atoms in the primitive cell, and didn't keep that symmetry.", "The crystal lies 18 meV per atom above another structure of this formula, one from the Materials Project in space group Pbca.", "The magnetic order is undecided, since the lowest states are too close to rank with confidence. One of them has opposed spins and no net moment, and the values are for another.", "This is the lowest state found from 33 collinear starts. The list's distances and energies, per V, are from rougher runs with fewer k-points, on the structure relaxed from parallel spins. With the full k-points, and relaxed only where that promised a gain, the best other state lies 1.0 meV per V higher. The gap depends on the order: in r²SCAN+U and on the same k-points, another state, with opposed spins and no net moment, has a gap that is 0.11 eV wider. The list leaves out further states, from +1.1 up.", "The electrons with a U may settle in several states, and this is the lowest that a search found in this cell. The orbitals with a U have less symmetry than the starting structure, and the atoms were free to follow. A run that starts from free atoms' orbitals, with high parallel spins, ends instead in a metal. That lies 17 meV per atom above the lowest state that a search of the orbitals finds, with both on a starting guess that a learned potential had relaxed and DFT hadn't."]}}